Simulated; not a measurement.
{"series": "AlBr2Cl*, on the clean faces of conductors", "what_changes": "the face", "about": "These values are gathered from the members' own records, and the series may have further members that aren't given here. A pair of members is compared in the methods that have both. The methods disagree on it if two put it in opposite orders, each by more than any stated margin, and it's otherwise too close to tell if one is within that margin. Signs are counted likewise. A percentage is null where the mean size is within the margin. Agreement between methods doesn't show that they're right.", "quantities": [{"quantity": "the energy of AlBr2Cl(g) → AlBr2Cl*, in eV", "methods_and_checks": ["Plane-wave PAW DFT. rev-vdW-DF2 made the structures and vibrations, from starts that learned potentials proposed, and r²SCAN+rVV10, optB88-vdW and RPBE are single points on those structures. optB88-vdW is close kin to rev-vdW-DF2, so their agreement shows little, and RPBE has no dispersion, so it binds large fragments too weakly. A star marks what is adsorbed. Each fragment is alone in its cell on a clean face, where a film that grows is crowded and rough. Energies are electronic, with no zero-point energy unless they say so. Against 9 binding energies of H, O and small molecules on Ru, Rh and Ir, derived from measurements, the mean absolute error was 0.33 eV (29% of the mean size) in rev-vdW-DF2, 0.49 (43%) in r²SCAN+rVV10, 0.33 (29%) in optB88-vdW and 0.29 (25%) in RPBE. In rev-vdW-DF2, all of them were too strong. RPBE's error is mostly that of NH₃ and two alkanes, which it binds too weakly or not at all. In rev-vdW-DF2, 7 differences between them of over 0.2 eV (0.61 on average) were 25% off, and 100% had the right sign. So rev-vdW-DF2 missed our pass mark (0.2 eV and 25%, with differences under 50% off and 85% right in sign). Trends between faces are barely tested. No measured case had a halogen, a precursor or a large ligand, or was on Mo or a compound. In all 26 whole reactions that were checked against tabulated enthalpies (of metal halides, carbonyls and RuO₄), all four methods put the way from the gaseous precursor to the film too far uphill, by a mean 1.6 to 1.9 eV a molecule (47% to 57% of the mean size). Their spread doesn't show this error, and how it's shared among the steps is unknown."], "members": [{"member": "Al₃Sc(111)", "rev-vdW-DF2": -2.0, "r²SCAN+rVV10": -2.04, "optB88-vdW": -2.03, "RPBE": -1.04}, {"member": "Al₃Ta(110)", "rev-vdW-DF2": -2.41, "r²SCAN+rVV10": -2.52, "optB88-vdW": -2.37, "RPBE": -1.48}, {"member": "Al₃Ti(110)", "rev-vdW-DF2": -2.16, "r²SCAN+rVV10": -2.23, "optB88-vdW": -2.14, "RPBE": -1.26}, {"member": "D0₂₃-ZrAl₃(110)", "rev-vdW-DF2": -2.33, "r²SCAN+rVV10": -2.4, "optB88-vdW": -2.3, "RPBE": -1.43}, {"member": "γ-TiAl(110)", "rev-vdW-DF2": -2.09, "r²SCAN+rVV10": -2.21, "optB88-vdW": -2.07, "RPBE": -1.25}], "agreement": {"margin": 0.05, "all methods but RPBE": {"on_each_member's_sign": {"agree": 5, "disagree": 0}, "on_each_pair's_order": {"agree": 8, "disagree": 0, "too_close_to_tell": 2}}, "all methods": {"on_each_member's_sign": {"agree": 5, "disagree": 0}, "on_each_pair's_order": {"agree": 7, "disagree": 0, "too_close_to_tell": 3}}, "r²SCAN+rVV10 against rev-vdW-DF2": {"on_each_member's_sign": {"agree": 5, "disagree": 0}, "on_each_pair's_order": {"agree": 9, "disagree": 0, "too_close_to_tell": 1}, "mean_difference": -0.082, "mean_absolute_difference_as_percent_of_the_mean_size": 3.7, "mean_absolute_difference_in_changes_between_members_as_percent_of_their_mean_size": 18.9}, "optB88-vdW against rev-vdW-DF2": {"on_each_member's_sign": {"agree": 5, "disagree": 0}, "on_each_pair's_order": {"agree": 9, "disagree": 0, "too_close_to_tell": 1}, "mean_difference": 0.016, "mean_absolute_difference_as_percent_of_the_mean_size": 1.3, "mean_absolute_difference_in_changes_between_members_as_percent_of_their_mean_size": 14.2}, "RPBE against rev-vdW-DF2": {"on_each_member's_sign": {"agree": 5, "disagree": 0}, "on_each_pair's_order": {"agree": 8, "disagree": 0, "too_close_to_tell": 2}, "mean_difference": 0.906, "mean_absolute_difference_as_percent_of_the_mean_size": 41.2, "mean_absolute_difference_in_changes_between_members_as_percent_of_their_mean_size": 25.5}}}]}